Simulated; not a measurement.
{"formula": "Ba3In2Sn2", "space_group": "C2/m", "property": "orbital make-up of the electronic states", "method": {"name": "r²SCAN, with Löwdin's projections of the states", "program": "our DFT code", "known_error": "In our tests on 61 crystals, our DFT code and VASP agreed within 0.05 eV on a centre and 1 point on a share nine times in ten, but another choice of orbitals often changes a share by 10 to 60% of itself, and typically moves a centre by 0.1 eV, or by 0.3 for an early metal's d and 0.7 for a metal's p."}, "notes": ["Our DFT code projects the states on free atoms' orbitals, made orthogonal by Löwdin's method, and our own script averages over energy, so counts and shares are approximate.", "A shell's centre is the mean energy of the middle 80% of its filled states, over all its element's atoms, and its marks are the means around their 10% and 90% points. Its count includes its share of the bonds, so a formally empty shell has one too.", "Energies are from the Fermi level, and states are counted down to −17 eV. A shell may have gaps between its marks, so its centre is a mean and needn't be a level. Weight in a distant band can pull a mark far out, and the centre too.", "Densities of states are of both spins, and are converged to about 5%, except beside narrow peaks and in dips. Those at the Fermi level are averaged over about 0.1 eV, so beside a steep edge they take in its tail.", "The rest of the states lies in shells that aren't named, such as most elements' outer s, or in no orbital, as between the atoms. Most metals' empty p shells aren't projected on, so their neighbours' counts and shares take in part of that weight.", "The empty d shell of Ba is projected on for the shares, and not for the counts.", "The d shell of Ba is wide enough to take in part of the neighbours' states, so its weight at the Fermi level can be too high.", "These states are calculated without spin–orbit coupling, which would split Ba 5p, In 5p and Sn 5p."], "caution": "The crystal's structure or ground state is in some doubt; see the notes after the results.", "values": {"filled_shells": {"Ba 5p": {"electrons_per_atom": 6.0, "centre_eV": -14.08, "lower_mark_eV": -14.2, "upper_mark_eV": -13.9}, "In 5s": {"electrons_per_atom": 1.3, "centre_eV": -5.63, "lower_mark_eV": -7.7, "upper_mark_eV": -3.0}, "In 5p": {"electrons_per_atom": 2.6, "centre_eV": -2.05, "lower_mark_eV": -7.3, "upper_mark_eV": -0.3}, "Sn 5s": {"electrons_per_atom": 1.6, "centre_eV": -6.88, "lower_mark_eV": -8.0, "upper_mark_eV": -4.0}, "Sn 5p": {"electrons_per_atom": 3.5, "centre_eV": -1.51, "lower_mark_eV": -4.5, "upper_mark_eV": -0.5}}, "states_at_the_fermi_level_per_eV_per_atom": 0.53, "mean_states_per_eV_per_atom_in_ranges_from_the_fermi_level": {"−1.5 to 0 eV": 0.72, "−0.3 to 0 eV": 0.44, "0 to 0.3 eV": 0.54, "0 to 1.5 eV": 0.56}, "shares_at_the_fermi_level_percent": {"Ba 5d": 41, "In 5p": 27, "Sn 5p": 23, "In 5s": 3, "Sn 5s": 1, "the rest": 5}, "states_at_the_fermi_level_per_eV_per_atom_of_its_element": {"Ba 5d": 0.51, "In 5s": 0.052, "In 5p": 0.49, "Sn 5s": 0.02, "Sn 5p": 0.43}}, "structure": {"cell": {"a": 12.906, "b": 5.113, "c": 8.939, "beta": 113.98}, "sites": [["Ba", "2a", 0, 0, 0], ["Ba", "4i", 0.1762, 0, 0.6257], ["In", "4i", 0.3065, 0, 0.0646], ["Sn", "4i", 0.4773, 0, 0.6577]], "relaxed_in": "r²SCAN", "starting_structure": "a calculated one from the Alexandria database"}, "ground_state": {"method": "r²SCAN", "program": "our DFT code", "energy_above_hull_meV_per_atom": 69, "magnetic_order": "none"}, "notes_on_the_results": {"notes": ["Within 1.5 eV of the Fermi level the density of states, per eV and atom and averaged over about 0.1 eV, is highest (0.97) at −0.90 eV. It stays above half of that from −2.28 to −0.23 eV, which reaches beyond those 1.5 eV. Within 1.5 eV of the Fermi level it is lowest (0.42) at −0.15 eV.", "The remaining notes are on the crystal's structure and ground state.", "Another structure of this formula, one built by analogy with a form of Ba₃Al₂Sn₂, in space group Immm, lies 51 meV per atom below the crystal."]}, "run_times": {"this_property": ["Our DFT code, r²SCAN single point with density of states, 2 runs (7 atoms, 320 k-points, 1,568-point k-mesh for the density of states): 39 to 44 s each on 16 vCPUs (AMD EPYC).", "Of these, the runs added for the analysis of the shells (methods run: r²SCAN) used 12 vCPU-minutes.", "Of these, the runs added for the analysis of the Fermi level (methods run: r²SCAN) used 10 vCPU-minutes.", "A calculation may also rest on runs that weren't added for it."]}}